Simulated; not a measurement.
{"formula": "Tl2Cd3Cl8", "space_group": "C2/m", "property": "refractive index and optical absorption", "method": {"name": "r²SCAN+rVV10 by independent particles, moved to HSE06's gap, without excitons, local fields, phonons or spin–orbit coupling", "program": "dft", "known_error": "In our tests on 54 crystals with direct gaps over 1.2 eV, it missed the refractive index measured below the gap by 3% on average, while Abbe numbers were about a quarter too high, and absorption near the edge was often only half the measured."}, "notes": ["If p, d or f levels of Tl form a band edge, spin–orbit coupling mixes them, which can shrink the spread between polarisations.", "The onsets rest on HSE06's gap, which is too narrow in such halides, and leave out excitons, which lower a real edge and so take back part of that error. In our tests on five, that gap lay from 1.5 eV under the measured edge of absorption to 0.3 above it.", "In our tests on five halides of Tl or Pb, HSE06's gap with the coupling was 0.4 to 1.0 eV narrower than the measured one.", "Coordinates of k are in the reciprocal axes of the conventional cell.", "The remaining notes are on the crystal's structure and ground state.", "Without spin–orbit coupling, the gap in r²SCAN+rVV10 of a halide of Tl or Pb is typically about 10% too narrow.", "With spin–orbit coupling a gap in r²SCAN+rVV10 is usually too narrow, so it needn't be nearer the real one than the gap without."], "caution": "Some of these results are doubtful; see the notes after them.", "values": {"refractive_index_at_long_wavelengths": 1.86, "electronic_permittivity": 3.47, "refractive_index_at_589_nm": 1.91, "refractive_index_at_589_nm_by_polarisation": {"along b": 1.89, "at 7° from c": 1.9, "nearly perpendicular to the bc plane": 1.93}, "birefringence_at_long_wavelengths": 0.039, "birefringence_at_589_nm": 0.046, "abbe_number": 27, "onset_of_direct_absorption_at_1_per_μm_eV": 4.66, "onset_above_band_gap_eV": 0.13, "onset_of_direct_absorption_at_10_per_μm_eV": 5.06, "direct_absorption_at_589_nm_per_μm": 0, "efficiency_of_an_ideal_solar_cell_0.5_μm_thick_by_direct_absorption_percent": 0.0}, "structure": {"cell": {"a": 15.243, "b": 7.735, "c": 6.749, "beta": 107.56}, "sites": [["Tl", "4i", 0.2661, 0, 0.8337], ["Cd", "2a", 0, 0, 0], ["Cd", "4h", 0, 0.2589, 0.5], ["Cl", "4i", 0.0999, 0, 0.4017], ["Cl", "4i", 0.3891, 0, 0.5457], ["Cl", "8j", 0.0981, 0.2356, 0.8915]], "relaxed_in": "r²SCAN+rVV10", "starting_structure": "a calculated one from the Alexandria database"}, "ground_state": {"method": "r²SCAN+rVV10", "program": "dft", "energy_above_hull_meV_per_atom": 42, "magnetic_order": "none"}, "notes_on_the_results": {"notes": ["Every transition is moved up by 0.58 eV, which makes the least direct gap 4.65 eV, as in HSE06. The band gap in HSE06 is 4.53 eV, and without phonons nothing is absorbed between the two.", "The transition across r²SCAN+rVV10's least direct gap, at the zone-boundary point k = (1, 0, 0), is allowed: its Kane energy 2|p|²/m is 2.75 eV, as a mean over polarisations.", "Some polarisation reaches 1 per μm at 4.65 eV, and at 4.97 eV all of them do, a spread of 0.32 eV. The first polarisation lies nearly perpendicular to the bc plane and the last along b, 90° apart.", "Up to 12 eV, the mean ε₂, smoothed by 0.1 eV, has peaks of 2.0 at 5.3 eV, 5.1 at 7.6 eV and 3.7 at 11.2 eV.", "Spin–orbit coupling, which is left out, narrows the least direct gap by 0.13 eV, and may move the onsets by as much."]}, "run_times": {"this_property": ["HSE06 single point with band energies (13 atoms, 16 k-points, bands at 6 k-points): 23 s on 16 vCPUs (Intel Xeon).", "r²SCAN+rVV10 single point with independent-particle optics (13 atoms, 48 k-points, 138 bands, k·p interpolation between the k-points): 92 s on 4 vCPUs (Intel Xeon).", "r²SCAN+rVV10 single point with independent-particle optics (13 atoms, 48 k-points, 1 k-point for the optics, 33 empty bands): 55 s on 4 vCPUs (Intel Xeon).", "Together these used 16 vCPU-minutes."]}}